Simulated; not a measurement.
{"formula": "K2CdSb(SH)S3", "space_group": "P-1", "property": "surface energy and band edges", "of": {"face": "(0 0 1)", "termination": "H, with S at 0.38 Å, K at 1.53 Å and Cd at 2.80 Å beneath it as cut"}, "method": {"name": "r²SCAN+rVV10 on a slab, with HSE06 for the band edges that are marked so", "program": "dft", "known_error": "In our tests on ten faces, ionisation energies were on average 0.4 eV off in HSE06 and 0.8 in r²SCAN, and up to 1.1 and 1.7 too low (MgO), and seven faces' affinities 0.3 and 0.4 eV off on average, and up to 0.9 and 1.2; the surface energy is untested."}, "notes": ["The cut isn't flat, but goes round some atoms.", "The cut breaks 14.9 K–S (3.24 to 3.42 Å) bonds per nm², for the two new faces together.", "The slab is bare and stoichiometric. A learned potential (PET-OMat) chose its cut and starting positions, from which r²SCAN+rVV10 relaxed it, with its middle held. A reconstruction may have been missed.", "The values leave out spin–orbit coupling.", "The remaining notes are on the crystal's structure and ground state.", "The gap in r²SCAN+rVV10 is typically 20 to 30% too narrow, by our tests."], "structure": {"cell": {"a": 7.195, "b": 7.477, "c": 8.756, "alpha": 77.16, "beta": 88.62, "gamma": 87.39}, "sites": [["K", "2i", 0.203, 0.1533, 0.0564], ["K", "2i", 0.2613, 0.8798, 0.5741], ["Cd", "2i", 0.2591, 0.6157, 0.2042], ["Sb", "2i", 0.2605, 0.3786, 0.6146], ["H", "2i", 0.3842, 0.6365, 0.8766], ["S", "2i", 0.0012, 0.1841, 0.7065], ["S", "2i", 0.2064, 0.602, 0.9217], ["S", "2i", 0.3133, 0.2923, 0.362], ["S", "2i", 0.4892, 0.1658, 0.7631]], "relaxed_in": "r²SCAN+rVV10", "starting_structure": "a calculated one from the Open Quantum Materials Database", "slab": {"atoms": 54, "thickness_A": 25.6, "surface_cell": {"a": 7.2, "b": 7.48, "gamma": 87.4}}}, "values": {"surface_energy_J_per_m2": 0.34, "ionisation_energy_eV": 5.58, "electron_affinity_eV": 2.52, "ionisation_energy_hse06_eV": 5.92, "electron_affinity_hse06_eV": 2.31, "gap_at_face_eV": 3.06, "tensile_surface_stress_averaged_over_directions_N_per_m": 0.1, "outer_atoms_move_out_from_slab_middle_A": {"H": -0.08}}, "ground_state": {"method": "r²SCAN+rVV10", "program": "dft", "energy_above_hull_meV_per_atom": 0, "magnetic_order": "none"}, "notes_on_the_results": {"notes": ["Another cut of this face gives 0.39 J/m²."]}, "run_times": {"this_property": ["The learned potential PET-OMat, first guess at the structure, which DFT may not use (18 atoms): 12 s on 4 vCPUs (AMD EPYC).", "The learned potential PET-OMat, screening and relaxations of candidate slabs, 3 runs (at most 128 atoms): from 83 s (1 face) to 13 min (16 faces) on 16 vCPUs, summing to 16 min.", "r²SCAN+rVV10 relaxation in a fixed cell, 10 runs (cell with vacuum): from 28 s (36 atoms, 6 k-points, 6 steps) to 46 s (36 atoms, 9 k-points, 6 steps) on 16 vCPUs (AMD EPYC), summing to 6.1 min.", "r²SCAN+rVV10 single point, 18 runs: from 6 s (18 atoms, 24 k-points) to 30 s (54 atoms, 9 k-points, cell with vacuum) on 16 vCPUs (AMD EPYC), summing to 4.8 min.", "r²SCAN+rVV10 single point with band energies, 5 runs (54 atoms, cell with vacuum): from 44 s (6 k-points, bands at 17 k-points) to 53 s (9 k-points, bands at 20 k-points) on 16 vCPUs (AMD EPYC), summing to 4.0 min.", "r²SCAN+rVV10 single point with band energies (18 atoms, 18 k-points, bands at 1 k-point): 15 s on 4 vCPUs (AMD EPYC).", "HSE06 single point with band energies (18 atoms, 18 k-points, bands at 4 k-points): 24 s on 16 vCPUs (AMD EPYC).", "HSE06 single point, 5 runs (36 atoms, 4 k-points, cell with vacuum): 46 to 57 s each on 16 vCPUs (AMD EPYC), summing to 4.2 min.", "Together these used 9.4 vCPU-hours.", "These runs were for 5 cuts of its faces together."]}}